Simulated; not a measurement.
{"material": "amorphous SiO₂/largely crystalline HfO₂ with an oxide layer of 50% Mo and 50% Yb", "family": "dipole layers between amorphous silica and largely crystalline hafnia", "design": {"dopant": "Yb", "codopant": "Mo", "share": 50}, "added_cations_1e14_per_cm2": {"Mo": 3.63, "Yb": 3.63}, "method": "Learned potentials made this structure. NEP89 quenched the two films, and PET-MAD relaxed them, and then, with every mass set to 25 u, melted the middle of the stack at 5000 K, held it at 3200 K for 4.5 ps, cooled it to 1400 K in 9 ps and then to 100 K, and relaxed it. r²SCAN in VASP at 420 eV (PAW, Γ point, dipole correction) then relaxed it for up to 12 steps, towards 0.12 eV/Å. Atoms tagged 0 stayed where the potentials put them, and those tagged 2 moved as one body. A threshold shift is the vacuum step of a blank, which is the same stack with a layer of HfO₂, less this stack's. The learned potential is poor for open 4f shells, so it melted Lu in place of Yb, and only the DFT relaxation tells the two apart. There Yb is trivalent, with its 4f electrons held in the core, so their levels are left out of the gap. Our DFT code has no PAW file of Eu, Gd or Yb with 4f in the core, so VASP calculated these cells. The undoped ones are our DFT code's.", "check_against_measurements": "This method missed its check: for six elements, differences between mean shifts were 0.32 V off, where 0.25 was allowed and predicting no change gives 0.44. That supports a large change's direction, and not its size. The other quantities are unchecked. No measured shift was compared for Mo. No measured shift was compared for Yb.", "limits": "There is no silicon channel, gate metal or fixed charge, and the layer was put at the interface by hand. The potentials have no explicit long-range electrostatics. PET-MAD's energies favour large dipoles more than r²SCAN's do, so it probably exaggerates differences between layers. The slab's free faces can set its gap. The melt's height is fixed by an assumed volume for each oxide, which the added thickness mostly repeats.", "note": "This is one small glass. Its step scatters from glass to glass by 0.6 to 1.2 V, depending on the layer, so only the mean of many is a prediction. A state's shares are of its weight inside VASP's PAW spheres, and another division would give other shares.", "zero_of_the_shifts": "The blank only adds HfO₂ to HfO₂, which should shift nothing, yet its vacuum step lies 0.26 ± 0.05 V from that of the stack with no layer, for an unknown cause. So the zero of these shifts is unsure by about that much, and those from the blank were mostly more negative than the measured ones. This layer's mean shift is negative from the blank and positive from the stack with no layer, so the calculation doesn't show which way it moves a threshold.", "threshold_shift_of_all_cells_V": {"mean": -0.118, "standard_error": 0.078, "cells": 128, "mean_from_the_stack_with_no_layer": 0.147}, "r2SCAN": {"vacuum_step_hafnia_less_silica_eV": -2.014, "slab_gap_eV": 1.634, "highest_filled_state_shares": {"Si": 0.01, "O": 0.94, "Hf": 0.0, "Mo": 0.01, "Yb": 0.04}, "lowest_empty_state_shares": {"Si": 0.0, "O": 0.26, "Hf": 0.06, "Mo": 0.68, "Yb": 0.01}, "threshold_shift_V": 0.173, "largest_force_left_eV_per_angstrom": 0.278, "dopants": {"Mo": {"effective_coordination_number": 3.87, "oxygen_bond_angstrom": 1.782, "share_of_its_oxygens_on_Si": 0.06, "share_of_its_oxygens_on_Hf": 0.62}, "Yb": {"effective_coordination_number": 5.64, "oxygen_bond_angstrom": 2.249, "share_of_its_oxygens_on_Si": 0.38, "share_of_its_oxygens_on_Hf": 0.48}}, "Si_O_Si_bridges": 44, "oxygens_on_one_Si": 8, "O_O_bonds": 0}, "structure_from_the_learned_potentials": {"cell_angstrom": [10.5, 10.5, 30.0], "elements": "Si O O O O Si Si O O O Si O Si O O Si Si O Si Si O O O O O O O Si O O Si O O O O O O O Si O Si Si O O Si O Si O O O O Si O O O O Si O O O Si O O Si O O Si O O Si Si Si O O O O Hf O O Hf Hf O O O O O Hf O O O O O Hf O O O Hf O O O O O O Hf O O Hf Hf Hf O O O O O Hf O O Hf Hf Hf O O Hf O O Hf O O O O Hf Hf O O Hf O Hf O Hf Hf O Hf Hf O Mo Mo O Mo O O Yb O O O O O O O Yb Mo O Yb O O O O O O O Yb", "tags": "11111010010010001101010101001101001111001001101010010010000111100101101111211121121112111212112221221111212212122111111222222121212211222212222211111111111111111111111111", "positions_angstrom": [[8.236, 3.233, 12.498], [7.446, 9.092, 11.898], [2.387, 9.312, 11.972], [10.151, 9.481, 11.651], [8.755, 7.162, 13.612], [1.683, 9.349, 5.909], [9.082, 7.069, 9.5], [3.358, 4.165, 8.504], [4.925, 0.256, 5.666], [8.585, 8.578, 9.697], [9.61, 0.079, 6.093], [5.833, 0.377, 8.133], [1.411, 2.391, 10.921], [0.012, 7.313, 8.785], [5.95, 8.423, 5.337], [5.747, 9.278, 8.403], [8.869, 2.045, 9.904], [1.464, 3.622, 11.969], [7.364, 8.308, 6.181], [5.303, 3.732, 12.839], [2.105, 6.207, 7.752], [8.646, 4.726, 12.901], [8.967, 1.576, 5.915], [9.373, 2.227, 13.111], [4.511, 8.769, 7.457], [5.607, 9.008, 9.953], [7.072, 8.589, 7.764], [4.584, 9.181, 5.863], [8.49, 0.57, 10.416], [1.395, 1.082, 11.9], [1.116, 0.447, 8.214], [4.205, 2.617, 12.626], [8.209, 4.13, 6.605], [3.106, 8.949, 5.185], [0.473, 5.96, 12.626], [3.074, 5.813, 12.251], [8.124, 3.086, 10.896], [5.124, 10.036, 12.388], [8.014, 2.541, 6.837], [8.266, 6.064, 8.505], [8.676, 9.567, 10.961], [0.682, 6.831, 7.38], [0.907, 7.991, 6.302], [1.029, 2.724, 14.775], [5.841, 8.901, 11.573], [1.533, 2.036, 8.199], [9.945, 2.213, 14.632], [8.243, 2.182, 8.409], [1.493, 5.354, 10.166], [2.145, 10.183, 7.22], [6.48, 2.259, 6.429], [1.155, 10.014, 11.296], [10.131, 0.107, 7.65], [10.202, 5.732, 6.724], [5.387, 4.8, 11.605], [7.892, 6.78, 6.012], [8.597, 5.654, 6.956], [3.987, 2.076, 7.239], [8.492, 9.428, 5.773], [9.069, 6.419, 10.969], [1.636, 5.226, 11.799], [3.912, 6.267, 9.838], [10.47, 2.362, 10.118], [5.31, 1.259, 6.87], [0.48, 10.253, 5.214], [2.866, 2.266, 10.097], [3.064, 2.584, 8.437], [1.23, 10.282, 9.677], [5.287, 7.388, 11.906], [2.675, 5.5, 9.072], [4.44, 6.115, 11.381], [9.354, 6.132, 12.532], [2.65, 10.338, 14.656], [10.281, 3.439, 17.64], [1.822, 9.178, 23.001], [8.651, 8.959, 16.861], [3.261, 8.109, 18.286], [6.826, 10.353, 21.231], [8.82, 9.178, 22.999], [6.622, 9.75, 17.318], [3.845, 4.277, 18.516], [3.572, 8.852, 24.813], [1.372, 7.466, 19.112], [3.631, 5.236, 21.185], [0.088, 5.427, 21.047], [1.818, 1.206, 22.799], [8.17, 7.467, 15.469], [8.035, 0.238, 18.739], [9.462, 8.088, 19.589], [5.321, 3.927, 22.999], [9.751, 6.59, 16.743], [8.822, 3.93, 23.003], [5.357, 6.46, 20.727], [1.708, 8.626, 16.877], [3.571, 1.159, 24.754], [0.07, 6.411, 24.764], [3.573, 10.291, 23.283], [2.522, 2.963, 17.394], [7.071, 6.41, 24.759], [1.822, 3.93, 22.998], [10.428, 10.483, 20.992], [3.748, 7.592, 20.217], [5.607, 5.009, 19.29], [8.39, 0.826, 20.594], [0.074, 3.6, 24.812], [4.324, 2.6, 19.847], [5.321, 7.706, 24.389], [0.07, 10.293, 23.284], [7.254, 3.83, 19.63], [7.07, 3.6, 24.815], [6.796, 2.245, 20.706], [0.07, 8.854, 24.812], [8.819, 1.206, 22.803], [3.487, 7.507, 14.878], [10.313, 8.222, 17.845], [9.133, 2.67, 20.025], [4.888, 4.028, 16.851], [0.161, 3.895, 19.511], [8.647, 6.676, 20.647], [8.82, 7.706, 24.39], [8.822, 6.458, 22.805], [3.572, 6.41, 24.761], [5.32, 2.455, 24.389], [5.319, 1.205, 22.803], [0.071, 1.16, 24.756], [2.008, 6.327, 20.655], [7.069, 8.851, 24.814], [5.517, 0.379, 18.994], [5.319, 6.453, 22.806], [8.84, 5.199, 19.079], [8.821, 2.455, 24.389], [1.82, 7.707, 24.393], [3.84, 0.102, 21.173], [7.195, 5.165, 21.206], [0.072, 5.045, 23.29], [5.322, 9.177, 22.997], [3.572, 5.044, 23.288], [7.072, 1.159, 24.76], [8.858, 4.716, 16.906], [7.072, 5.042, 23.287], [1.82, 6.458, 22.808], [1.821, 2.455, 24.385], [7.072, 10.293, 23.286], [3.571, 3.601, 24.813], [2.174, 8.684, 15.04], [2.635, 3.131, 15.631], [6.919, 7.565, 20.304], [1.108, 0.449, 19.657], [0.122, 0.117, 18.222], [9.846, 0.855, 15.442], [8.918, 1.476, 17.2], [0.725, 8.225, 14.309], [8.877, 3.243, 15.438], [2.494, 10.005, 19.258], [6.769, 2.903, 13.144], [1.956, 4.817, 19.273], [6.412, 8.218, 15.792], [5.337, 4.549, 14.262], [6.188, 2.908, 15.628], [5.132, 1.111, 20.51], [2.844, 4.798, 15.278], [3.496, 0.621, 12.829], [4.75, 9.057, 17.539], [7.31, 5.696, 16.004], [7.478, 3.335, 17.657], [4.021, 2.128, 15.168], [6.861, 0.921, 16.334], [1.386, 2.179, 19.808], [3.777, 6.259, 17.691], [4.925, 6.068, 15.744]]}, "structure_after_r2SCAN": {"cell_angstrom": [10.5, 10.5, 30.0], "elements": "Si O O O O Si Si O O O Si O Si O O Si Si O Si Si O O O O O O O Si O O Si O O O O O O O Si O Si Si O O Si O Si O O O O Si O O O O Si O O O Si O O Si O O Si O O Si Si Si O O O O Hf O O Hf Hf O O O O O Hf O O O O O Hf O O O Hf O O O O O O Hf O O Hf Hf Hf O O O O O Hf O O Hf Hf Hf O O Hf O O Hf O O O O Hf Hf O O Hf O Hf O Hf Hf O Hf Hf O Mo Mo O Mo O O Yb O O O O O O O Yb Mo O Yb O O O O O O O Yb", "tags": "11111010010010001101010101001101001111001001101010010010000111100101101111211121121112111212112221221111212212122111111222222121212211222212222211111111111111111111111111", "positions_angstrom": [[8.152, 3.087, 12.474], [7.442, 9.091, 11.931], [2.363, 9.248, 11.942], [10.144, 9.445, 11.648], [8.615, 6.935, 13.65], [1.683, 9.349, 5.909], [9.089, 7.03, 9.519], [3.358, 4.165, 8.504], [4.925, 0.256, 5.666], [8.563, 8.52, 9.735], [9.61, 0.079, 6.093], [5.833, 0.377, 8.133], [1.423, 2.35, 10.933], [0.012, 7.313, 8.785], [5.95, 8.423, 5.337], [5.747, 9.278, 8.403], [8.866, 2.009, 9.893], [1.482, 3.579, 11.988], [7.364, 8.308, 6.181], [5.191, 3.568, 12.796], [2.105, 6.207, 7.752], [8.675, 4.539, 12.897], [8.967, 1.576, 5.915], [9.199, 1.978, 13.079], [4.511, 8.769, 7.457], [5.62, 9.025, 9.97], [7.072, 8.589, 7.764], [4.584, 9.181, 5.863], [8.502, 0.524, 10.382], [1.392, 1.029, 11.907], [1.116, 0.447, 8.214], [4.155, 2.414, 12.523], [8.209, 4.13, 6.605], [3.106, 8.949, 5.185], [0.424, 5.875, 12.623], [3.043, 5.81, 12.254], [8.057, 3.015, 10.873], [5.089, 9.909, 12.482], [8.014, 2.541, 6.837], [8.266, 6.064, 8.505], [8.665, 9.538, 10.969], [0.682, 6.831, 7.38], [0.907, 7.991, 6.302], [0.772, 2.369, 14.786], [5.846, 8.855, 11.586], [1.533, 2.036, 8.199], [9.677, 1.897, 14.625], [8.243, 2.182, 8.409], [1.491, 5.328, 10.167], [2.145, 10.183, 7.22], [6.48, 2.259, 6.429], [1.138, 9.975, 11.275], [10.131, 0.107, 7.65], [10.202, 5.732, 6.724], [5.309, 4.72, 11.648], [7.892, 6.78, 6.012], [8.597, 5.654, 6.956], [3.987, 2.076, 7.239], [8.492, 9.428, 5.773], [9.036, 6.335, 10.977], [1.616, 5.186, 11.798], [3.912, 6.253, 9.848], [10.462, 2.341, 10.151], [5.31, 1.259, 6.87], [0.48, 10.253, 5.214], [2.858, 2.252, 10.086], [3.064, 2.584, 8.437], [1.218, 10.275, 9.672], [5.33, 7.318, 11.881], [2.675, 5.5, 9.072], [4.424, 6.076, 11.389], [9.302, 5.988, 12.531], [2.522, 9.988, 14.752], [9.908, 2.998, 17.619], [1.412, 8.615, 22.938], [8.305, 8.494, 16.875], [2.906, 7.568, 18.277], [6.431, 9.829, 21.171], [8.411, 8.615, 22.936], [6.286, 9.299, 17.243], [3.433, 3.745, 18.476], [3.162, 8.289, 24.75], [1.001, 6.921, 19.07], [3.236, 4.687, 21.136], [-0.307, 4.869, 21.018], [1.408, 0.642, 22.736], [7.845, 7.074, 15.448], [7.65, -0.239, 18.677], [9.097, 7.525, 19.562], [4.911, 3.363, 22.936], [9.433, 6.149, 16.723], [8.412, 3.367, 22.94], [4.961, 5.896, 20.673], [1.374, 8.208, 16.9], [3.161, 0.596, 24.69], [-0.34, 5.848, 24.701], [3.163, 9.728, 23.22], [2.178, 2.478, 17.319], [6.662, 5.847, 24.696], [1.412, 3.367, 22.935], [10.01, 9.94, 20.954], [3.356, 7.027, 20.196], [5.214, 4.45, 19.242], [7.987, 0.309, 20.536], [-0.336, 3.037, 24.749], [3.926, 2.068, 19.798], [4.911, 7.142, 24.326], [-0.34, 9.73, 23.221], [6.869, 3.309, 19.555], [6.66, 3.037, 24.751], [6.408, 1.715, 20.618], [-0.34, 8.29, 24.749], [8.409, 0.643, 22.739], [3.222, 7.136, 14.972], [9.982, 7.744, 17.843], [8.736, 2.124, 19.919], [4.487, 3.515, 16.796], [-0.221, 3.362, 19.485], [8.248, 6.13, 20.604], [8.411, 7.143, 24.327], [8.412, 5.894, 22.742], [3.163, 5.847, 24.698], [4.911, 1.891, 24.326], [4.909, 0.642, 22.74], [-0.339, 0.597, 24.692], [1.614, 5.781, 20.604], [6.66, 8.288, 24.75], [5.115, -0.123, 18.914], [4.909, 5.89, 22.742], [8.432, 4.693, 19.055], [8.411, 1.892, 24.325], [1.41, 7.144, 24.33], [3.439, -0.448, 21.12], [6.795, 4.601, 21.159], [-0.338, 4.482, 23.227], [4.912, 8.613, 22.934], [3.162, 4.48, 23.225], [6.662, 0.596, 24.697], [8.511, 4.306, 16.893], [6.662, 4.479, 23.224], [1.41, 5.894, 22.745], [1.412, 1.892, 24.322], [6.663, 9.73, 23.223], [3.161, 3.038, 24.75], [1.946, 8.364, 15.09], [2.405, 2.758, 15.571], [6.525, 6.998, 20.288], [0.72, -0.067, 19.648], [-0.266, -0.361, 18.209], [9.523, 0.534, 15.428], [8.548, 1.062, 17.189], [0.553, 8.032, 14.208], [8.594, 2.926, 15.398], [2.073, 9.431, 19.252], [6.674, 2.804, 13.105], [1.557, 4.283, 19.242], [6.11, 7.886, 15.679], [5.091, 4.256, 14.284], [5.875, 2.511, 15.566], [4.737, 0.574, 20.453], [2.552, 4.445, 15.263], [3.424, 0.441, 12.942], [4.52, 8.362, 17.621], [6.964, 5.333, 16.046], [7.118, 2.885, 17.579], [3.77, 1.751, 14.987], [6.512, 0.501, 16.29], [1.0, 1.673, 19.774], [3.378, 5.715, 17.711], [4.588, 5.666, 15.801]]}, "run_times": ["melt and quench of 2 cells with the learned potential PET-MAD, 64 runs (170 atoms): 2,215 to 4,688 s each on 4 vCPUs (AMD EPYC, Intel Xeon).", "r²SCAN relaxation in VASP, 128 runs (170 atoms): 1,305 to 7,396 s each on 16 vCPUs (AMD EPYC, Intel Xeon).", "HSE06 single point in VASP, 4 runs (170 atoms): 1,923 to 3,424 s each on 16 vCPUs (AMD EPYC, Intel Xeon)."]}